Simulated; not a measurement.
{"formula": "Ca2Ir2Sb", "space_group": "C2/c", "property": "relaxed structure and formation energy", "method": {"name": "r²SCAN", "program": "our DFT code", "known_error": "On compounds other than oxides and halides in our tests, it missed measured formation enthalpies by 0.06 eV per atom and volumes by 1.6% on average. Its competing phases and elements may have used any of our builds. Put on one zero, their energies agreed within 0.13 meV per atom in nine of ten, but about one magnetic run in fifty ended in another state."}, "notes": ["A learned potential took the relaxation's first steps, and DFT finished it. No distortion of lower symmetry was looked for, except any that an order of spins or orbitals brings, so the crystal may be unstable against one.", "The values with spin–orbit coupling rest on a further run, with no atom moved. All the others leave it out. In our tests on six compounds, our DFT code and VASP differed by 0.01 eV per atom on average in the coupling's effect on the formation energy.", "The hull is built from a list of measured and predicted phases of these elements, in the same method. Most of those were relaxed by a learned potential and then loosely by DFT, which in a few left the potential's cell as it was.", "In our tests the cohesive energies of 22 transition metals missed by 0.4 eV per atom on average, and a compound carries its elements' errors in proportion.", "The states at the Fermi level are averaged over about 0.1 eV.", "The formation energy is relative to fcc Ca, fcc Ir and rhombohedral Sb.", "Our list of phases has no other structure of this formula, so none was compared."], "values": {"formation_energy_eV_per_atom": -0.71, "energy_above_hull_meV_per_atom": 77, "cohesive_energy_eV_per_atom": 4.9, "band_gap_eV": 0.0, "states_at_fermi_level_per_eV_per_atom": 0.41, "unenhanced_sommerfeld_coefficient_mJ_per_K2_per_mol_of_atoms": 0.96, "density_g_per_cm3": 8.83, "volume_Å3_per_atom": 22.04, "magnetic_order": "none", "formation_energy_with_spin_orbit_eV_per_atom": -0.688, "band_gap_with_spin_orbit_eV": 0.0, "states_at_fermi_level_with_spin_orbit_per_eV_per_atom": 0.45, "dimensions_of_bonding": 3, "is_polar": false, "nearest_neighbours_Å": {"Ir–Ir": 2.52, "Ir–Sb": 2.65, "Ca–Ir": 3.07}, "neighbours": {"Ca": "6 Ir at 3.07 to 3.14 Å, 4 Sb at 3.31 to 3.46 Å and 5 Ca (2 at 3.64, 2 at 3.68 and 1 at 3.71 Å)", "Ir": "1 Ir at 2.52 Å, 2 Sb at 2.65 and 2.67 Å and 6 Ca at 3.07 to 3.14 Å", "Sb": "4 Ir (2 at 2.65 and 2 at 2.67 Å) and 8 Ca at 3.31 to 3.46 Å [distorted icosahedron]"}, "lowest_mixture_of_other_formulas": [{"formula": "CaIr2", "space_group": "P6_3/mmc", "share_of_atoms": 0.507, "formation_energy_eV_per_atom": -0.545, "structure_is_by_analogy": true}, {"formula": "Ca4Sb3", "space_group": "Pbam", "share_of_atoms": 0.342, "formation_energy_eV_per_atom": -1.208, "structure_is_by_analogy": true}, {"formula": "Ca4Ir7Sb6", "space_group": "Im-3m", "share_of_atoms": 0.151, "formation_energy_eV_per_atom": -0.648, "structure_is_by_analogy": true}], "energy_above_that_mixture_meV_per_atom": 77}, "structure": {"cell": {"a": 9.922, "b": 5.708, "c": 7.969, "beta": 102.36}, "sites": [["Ca", "8f", 0.1472, 0.1429, 0.1474], ["Ir", "8f", 0.14, 0.3603, 0.4987], ["Sb", "4e", 0, 0.6273, 0.25]], "relaxed_in": "r²SCAN", "before_relaxation": {"source": "a calculated one from the Alexandria database", "space_group": "C2/c", "cell": {"a": 9.998, "b": 5.743, "c": 8.021, "beta": 102.4}, "sites": [["Ca", "8f", 0.1474, 0.1425, 0.1481], ["Ir", "8f", 0.1395, 0.3603, 0.4992], ["Sb", "4e", 0, 0.6278, 0.25]]}}, "notes_on_the_results": {"notes": ["No lower state came from starting with parallel or opposed spins."]}, "run_times": {"relaxation_and_ground_state": ["The learned potential PET-MAD, first guess at the structure, which DFT may not use (10 atoms): 19 s on 4 vCPUs (AMD EPYC).", "Our DFT code, r²SCAN single point, 2 runs (10 atoms): 16 s (144 k-points, light settings) and 27 s (48 k-points, spin-polarised) on 4 vCPUs (AMD EPYC).", "Our DFT code, r²SCAN single point, 9 runs: from 8 s (10 atoms, 144 k-points, spin-polarised, light settings) to 17 s (20 atoms, 72 k-points, spin-polarised, light settings) on 16 vCPUs (AMD EPYC), summing to 1.9 min.", "Our DFT code, r²SCAN relaxation (10 atoms, 192 k-points, 6 steps): 18 s on 16 vCPUs (AMD EPYC).", "Our DFT code, r²SCAN single point with band energies (10 atoms, 200 k-points, bands at 297 k-points): 22 s on 16 vCPUs (AMD EPYC).", "Our DFT code, r²SCAN single point with density of states (10 atoms, 90 k-points, 720-point k-mesh for the density of states): 19 s on 16 vCPUs (AMD EPYC).", "Our DFT code, r²SCAN+SOC single point with density of states (10 atoms, 90 k-points, 720-point k-mesh for the density of states): 51 s on 16 vCPUs (AMD EPYC).", "Together these used 64 vCPU-minutes."]}}